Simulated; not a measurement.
{"material": "monolayer BiOBr on ZrSiSe", "family": "contacts to monolayer semiconductors", "design": {"channel": "BiOBr", "contact": "ZrSiSe", "face": null}, "system": "monolayer BiOBr on ZrSiSe", "channel": "BiOBr", "contact": "ZrSiSe", "contact_structure": "ZrSiS type", "contact_face": "(001)", "method": "One unstrained sheet on a slab of the contact, relaxed in r²SCAN+rVV10 by our DFT code, with 0.1 eV of Gaussian smearing, from a structure that the learned potential PET-MAD had chosen and relaxed. The Fermi level and the electrostatic potential are from r²SCAN+rVV10 single points in our DFT code. The work of separation is from r²SCAN+rVV10 single points on the whole and its two parts, in our DFT code. The free sheet's HSE06 band edges, from our DFT code, with spin–orbit shifts from HSE06 runs with and without the coupling in our DFT code, are placed by the electrostatic potential at the sheet's innermost atoms. The values are the cells' weighted mean. The check against measurements used spin–orbit shifts from r²SCAN+rVV10 in VASP, and wasn't repeated with the shifts that are used here.", "check_against_measurements": {"summary": "Against published spectra of 18 monolayers on clean conductors (such as those of Bruix et al.), hole barriers were 0.20 eV off (root mean square, and 0.64 at worst), and the change from one channel to another 0.13 eV off, while three monolayer transistors' electron barriers (Xing et al. and Liu et al.) were 0.16 to 0.63 eV under the calculated ones. The change from one contact to another is much less sure: in those spectra it was 0.23 eV off, no better than predicting no change (0.20), and in devices, mostly of thicker flakes that were calculated as one sheet, it was 0.34 eV off against 0.42, a gain that rests on one laboratory's series, with only 5 of 14 large calculated changes measured at half their size or more. One more measured contact gave no result, as its relaxation didn't settle. A later comparison, with one spectrum each of MoSSe, WSSe, PtTe₂, phosphorene, arsenene and PbI₂ (such as that of Sakano et al.), was worse: their hole barriers were 0.38 eV off (0.73 for phosphorene), and a change of channel 0.41 eV, against 0.73 for predicting none. Beyond those, only the dichalcogenides of Mo and W, PtSe₂, InSe and GaSe were compared. The other properties, the metallic compounds and most of the other contacts weren't.", "properties": {"electron barrier": {"bar": "missed, with an error of 0.23 eV in a change of contact in spectra, against 0.20 for predicting no change, though it met the bar in devices and, over all the spectra, for a change of channel", "least_change_taken_as_resolved": "0.45 eV"}, "hole barrier": {"bar": "missed, with an error of 0.23 eV in a change of contact in spectra, against 0.20 for predicting no change, though it met the bar in devices and, over all the spectra, for a change of channel", "least_change_taken_as_resolved": "0.45 eV"}}, "failed": {"a barrier's change between two contacts, against spectra": "an error in a change of 0.23 eV, against a bar of 0.40 and 0.20 for predicting no change, though it beat that against devices"}}, "limits": "This is an ideal, clean and static contact to an undoped sheet, unlike a metal that is evaporated straight onto one. The free sheet's edges are moved rigidly, which leaves out the contact's screening of the gap and the mixing of their states. Barriers read from transistors can be far lower. Only pure Fe, Co and Ni have spin, and no charge density wave is looked for, though a contact's free top layer can relax into one. The sheet can shift one thin slab's work function by up to about 0.3 eV.", "definitions": "The electron barrier is the sheet's conduction edge less the Fermi level, and the hole barrier the Fermi level less its valence edge. The spacing is between the two facing planes of atoms. The work of separation parts the two without letting either relax.", "free_sheet": {"structure": "matlockite type", "lattice_A": [3.898, 3.898], "ionisation_energy_eV": 7.879, "electron_affinity_eV": 4.886}, "values": {"electron_barrier_eV": -0.037, "hole_barrier_eV": 3.031, "work_function_of_slab_underside_eV": 4.906, "vacuum_level_change_on_adding_sheet_eV": -0.028, "rigid_work_of_separation_J_per_m2": 0.225, "spacing_between_outer_planes_A": 3.424}, "cells": [{"contact_thickness": "2 layers", "contact_strains": [-0.035, -0.035], "area_A2": 60.79, "weight": 0.33, "values": {"electron_barrier_eV": -0.055, "hole_barrier_eV": 3.049, "work_function_of_slab_underside_eV": 4.872, "vacuum_level_change_on_adding_sheet_eV": -0.012, "rigid_work_of_separation_J_per_m2": 0.23, "spacing_between_outer_planes_A": 3.425}, "largest_force_eV_per_A": 0.001, "structure_from_learned_potential": {"cell_A": [[7.797, 0.0, 0.0], [0.0, 7.797, 0.0], [0.0, 0.0, 39.328]], "symbols": ["Bi", "Br", "Bi", "O", "O", "Br", "Bi", "Br", "Bi", "O", "O", "Br", "Bi", "Br", "Bi", "O", "O", "Br", "Bi", "Br", "Bi", "O", "O", "Br", "Se", "Se", "Se", "Se", "Se", "Zr", "Zr", "Zr", "Zr", "Zr", "Si", "Si", "Si", "Si", "Si", "Si", "Si", "Si", "Si", "Si", "Zr", "Zr", "Zr", "Zr", "Zr", "Se", "Se", "Se", "Se", "Se", "Se", "Se", "Se", "Se", "Se", "Zr", "Zr", "Zr", "Zr", "Zr", "Si", "Si", "Si", "Si", "Si", "Si", "Si", "Si", "Si", "Si", "Zr", "Zr", "Zr", "Zr", "Zr", "Se", "Se", "Se", "Se", "Se"], "positions_A": [[6.669, 0.286, 30.72], [8.615, 2.234, 32.328], [8.615, 2.234, 28.216], [6.669, 2.237, 29.458], [8.615, 0.288, 29.458], [6.641, 0.3, 26.587], [6.668, 4.184, 30.72], [8.616, 6.133, 32.327], [8.615, 6.132, 28.217], [6.669, 6.135, 29.462], [8.619, 4.184, 29.458], [6.682, 4.214, 26.587], [10.567, 0.287, 30.721], [12.514, 2.234, 32.327], [12.512, 2.234, 28.217], [10.564, 2.234, 29.458], [12.513, 0.288, 29.462], [10.553, 0.261, 26.579], [10.566, 4.185, 30.721], [12.514, 6.133, 32.327], [12.512, 6.132, 28.218], [10.565, 6.132, 29.463], [12.516, 4.184, 29.462], [10.593, 4.173, 26.579], [6.236, 3.108, 23.133], [3.122, 1.564, 23.137], [0.009, -0.005, 23.132], [4.68, 6.234, 23.167], [1.553, 4.678, 23.138], [3.899, 3.899, 21.956], [0.782, 2.336, 21.951], [5.46, 0.772, 21.954], [2.345, 7.014, 21.956], [7.015, 5.454, 21.954], [4.678, 2.336, 19.783], [1.56, 0.776, 19.782], [6.237, 7.013, 19.782], [3.118, 5.455, 19.783], [-0.001, 3.896, 19.782], [5.457, 4.676, 19.783], [2.339, 3.118, 19.782], [7.017, 1.556, 19.781], [3.899, -0.002, 19.783], [0.78, 6.236, 19.783], [6.238, 3.119, 17.608], [3.119, 1.559, 17.608], [0.0, 0.0, 17.608], [4.678, 6.238, 17.608], [1.559, 4.678, 17.608], [3.898, 3.898, 16.436], [0.78, 2.339, 16.436], [5.458, 0.78, 16.436], [2.339, 7.017, 16.436], [7.017, 5.458, 16.436], [6.238, 3.119, 13.722], [3.119, 1.559, 13.722], [0.0, 0.0, 13.722], [4.678, 6.238, 13.722], [1.559, 4.678, 13.722], [3.898, 3.898, 12.553], [0.78, 2.339, 12.553], [5.458, 0.78, 12.553], [2.339, 7.017, 12.553], [7.017, 5.458, 12.553], [4.678, 2.339, 10.376], [1.559, 0.78, 10.376], [6.238, 7.017, 10.376], [3.119, 5.458, 10.376], [0.0, 3.898, 10.376], [5.458, 4.678, 10.376], [2.339, 3.119, 10.376], [7.017, 1.559, 10.376], [3.898, 0.0, 10.376], [0.78, 6.238, 10.376], [6.238, 3.119, 8.208], [3.119, 1.559, 8.208], [0.0, 0.0, 8.208], [4.678, 6.238, 8.208], [1.559, 4.678, 8.208], [3.898, 3.898, 7.0], [0.78, 2.339, 7.0], [5.458, 0.78, 7.0], [2.339, 7.017, 7.0], [7.017, 5.458, 7.0]]}, "structure_after_dft": {"cell_A": [[7.797, 0.0, 0.0], [0.0, 7.797, 0.0], [0.0, 0.0, 39.328]], "symbols": ["Bi", "Br", "Bi", "O", "O", "Br", "Bi", "Br", "Bi", "O", "O", "Br", "Bi", "Br", "Bi", "O", "O", "Br", "Bi", "Br", "Bi", "O", "O", "Br", "Se", "Se", "Se", "Se", "Se", "Zr", "Zr", "Zr", "Zr", "Zr", "Si", "Si", "Si", "Si", "Si", "Si", "Si", "Si", "Si", "Si", "Zr", "Zr", "Zr", "Zr", "Zr", "Se", "Se", "Se", "Se", "Se", "Se", "Se", "Se", "Se", "Se", "Zr", "Zr", "Zr", "Zr", "Zr", "Si", "Si", "Si", "Si", "Si", "Si", "Si", "Si", "Si", "Si", "Zr", "Zr", "Zr", "Zr", "Zr", "Se", "Se", "Se", "Se", "Se"], "positions_A": [[6.663, 0.288, 30.616], [8.613, 2.238, 32.207], [8.613, 2.238, 28.116], [6.665, 2.241, 29.363], [8.611, 0.291, 29.364], [6.634, 0.303, 26.532], [6.662, 4.188, 30.616], [8.613, 6.137, 32.207], [8.613, 6.137, 28.113], [6.665, 6.139, 29.367], [8.616, 4.186, 29.364], [6.679, 4.216, 26.533], [10.563, 0.289, 30.618], [12.511, 2.238, 32.207], [12.51, 2.239, 28.113], [10.56, 2.236, 29.364], [12.508, 0.29, 29.367], [10.547, 0.261, 26.525], [10.562, 4.189, 30.617], [12.511, 6.137, 32.208], [12.511, 6.138, 28.11], [10.561, 6.135, 29.367], [12.513, 4.186, 29.367], [10.59, 4.172, 26.526], [6.234, 3.108, 23.094], [3.121, 1.569, 23.099], [0.01, -0.002, 23.094], [4.679, 6.237, 23.136], [1.549, 4.682, 23.099], [3.898, 3.902, 21.914], [0.78, 2.34, 21.909], [5.458, 0.776, 21.913], [2.343, 7.017, 21.914], [7.014, 5.458, 21.913], [4.678, 2.339, 19.738], [1.56, 0.78, 19.736], [6.237, 7.016, 19.737], [3.119, 5.459, 19.738], [-0.001, 3.899, 19.736], [5.457, 4.678, 19.737], [2.339, 3.12, 19.736], [7.017, 1.559, 19.736], [3.899, -0.0, 19.737], [0.78, 6.238, 19.738], [6.238, 3.119, 17.556], [3.119, 1.559, 17.556], [0.0, 0.0, 17.556], [4.678, 6.238, 17.556], [1.559, 4.678, 17.556], [3.898, 3.898, 16.407], [0.78, 2.339, 16.407], [5.458, 0.78, 16.407], [2.339, 7.017, 16.407], [7.017, 5.458, 16.407], [6.238, 3.119, 13.834], [3.119, 1.559, 13.834], [0.0, 0.0, 13.834], [4.678, 6.238, 13.834], [1.559, 4.678, 13.834], [3.898, 3.898, 12.685], [0.78, 2.339, 12.685], [5.458, 0.78, 12.685], [2.339, 7.017, 12.685], [7.017, 5.458, 12.685], [4.678, 2.339, 10.505], [1.559, 0.78, 10.505], [6.238, 7.017, 10.505], [3.119, 5.458, 10.505], [0.0, 3.898, 10.505], [5.458, 4.678, 10.505], [2.339, 3.119, 10.505], [7.017, 1.559, 10.505], [3.898, 0.0, 10.505], [0.78, 6.238, 10.505], [6.238, 3.119, 8.329], [3.119, 1.559, 8.329], [0.0, 0.0, 8.329], [4.678, 6.238, 8.329], [1.559, 4.678, 8.329], [3.898, 3.898, 7.134], [0.78, 2.339, 7.134], [5.458, 0.78, 7.134], [2.339, 7.017, 7.134], [7.017, 5.458, 7.134]]}}, {"contact_thickness": "2 layers", "contact_strains": [0.0172, 0.0172], "area_A2": 121.58, "weight": 0.67, "values": {"electron_barrier_eV": -0.028, "hole_barrier_eV": 3.022, "work_function_of_slab_underside_eV": 4.923, "vacuum_level_change_on_adding_sheet_eV": -0.036, "rigid_work_of_separation_J_per_m2": 0.222, "spacing_between_outer_planes_A": 3.424}, "largest_force_eV_per_A": 0.005, "structure_from_learned_potential": {"cell_A": [[7.797, 7.797, 0.0], [-7.797, 7.797, 0.0], [0.0, 0.0, 38.009]], "symbols": ["Bi", "Br", "Bi", "O", "O", "Br", "Bi", "Br", "Bi", "O", "O", "Br", "Bi", "Br", "Bi", "O", "O", "Br", "Bi", "Br", "Bi", "O", "O", "Br", "Bi", "Br", "Bi", "O", "O", "Br", "Bi", "Br", "Bi", "O", "O", "Br", "Bi", "Br", "Bi", "O", "O", "Br", "Bi", "Br", "Bi", "O", "O", "Br", "Se", "Se", "Se", "Se", "Se", "Se", "Se", "Se", "Se", "Zr", "Zr", "Zr", "Zr", "Zr", "Zr", "Zr", "Zr", "Zr", "Si", "Si", "Si", "Si", "Si", "Si", "Si", "Si", "Si", "Si", "Si", "Si", "Si", "Si", "Si", "Si", "Si", "Si", "Zr", "Zr", "Zr", "Zr", "Zr", "Zr", "Zr", "Zr", "Zr", "Se", "Se", "Se", "Se", "Se", "Se", "Se", "Se", "Se", "Se", "Se", "Se", "Se", "Se", "Se", "Se", "Se", "Se", "Zr", "Zr", "Zr", "Zr", "Zr", "Zr", "Zr", "Zr", "Zr", "Si", "Si", "Si", "Si", "Si", "Si", "Si", "Si", "Si", "Si", "Si", "Si", "Si", "Si", "Si", "Si", "Si", "Si", "Zr", "Zr", "Zr", "Zr", "Zr", "Zr", "Zr", "Zr", "Zr", "Se", "Se", "Se", "Se", "Se", "Se", "Se", "Se", "Se"], "positions_A": [[2.452, 10.283, 29.381], [4.397, 12.229, 31.002], [4.402, 12.233, 26.888], [2.451, 12.23, 28.122], [4.399, 10.283, 28.123], [2.46, 10.29, 25.194], [2.453, 14.178, 29.4], [4.404, 16.128, 31.008], [4.396, 16.131, 26.903], [2.453, 16.13, 28.159], [4.401, 14.178, 28.14], [2.452, 14.224, 25.271], [6.351, 6.384, 29.398], [8.296, 8.33, 31.009], [8.299, 8.334, 26.907], [6.344, 8.334, 28.142], [8.3, 6.379, 28.141], [6.358, 6.395, 25.261], [6.347, 10.284, 29.4], [8.296, 12.236, 31.008], [8.299, 12.228, 26.903], [6.346, 12.232, 28.141], [8.299, 10.285, 28.159], [6.392, 10.285, 25.273], [6.352, 14.182, 29.397], [8.301, 16.133, 30.999], [8.294, 16.126, 26.882], [6.357, 16.131, 28.134], [8.3, 14.189, 28.135], [6.346, 14.176, 25.257], [6.355, 18.08, 29.395], [8.301, 20.025, 31.001], [8.296, 20.031, 26.885], [6.356, 20.029, 28.136], [8.301, 18.08, 28.116], [6.31, 18.082, 25.25], [10.25, 10.284, 29.413], [12.2, 12.235, 31.007], [12.194, 12.229, 26.901], [10.25, 12.234, 28.154], [12.2, 10.285, 28.153], [10.243, 10.279, 25.329], [10.25, 14.186, 29.396], [12.193, 16.132, 31.001], [12.199, 16.128, 26.886], [10.248, 16.132, 28.118], [12.198, 14.187, 28.136], [10.251, 14.142, 25.252], [0.008, 10.396, 21.833], [2.602, 7.803, 21.833], [5.196, 5.193, 21.845], [-2.601, 7.8, 21.85], [0.005, 5.193, 21.85], [2.604, 2.6, 21.802], [-5.195, 5.19, 21.828], [-2.605, 2.6, 21.826], [0.005, 0.002, 21.853], [0.002, 7.796, 20.763], [2.602, 5.199, 20.76], [-2.594, 10.395, 20.759], [-2.595, 5.198, 20.762], [0.001, 2.598, 20.76], [-5.195, 7.795, 20.759], [2.602, 10.395, 20.76], [5.202, 7.796, 20.762], [0.003, 12.995, 20.763], [1.301, 9.097, 18.618], [3.901, 6.499, 18.618], [-1.297, 11.697, 18.618], [-1.297, 6.499, 18.62], [1.301, 3.901, 18.617], [-3.895, 9.097, 18.617], [-3.896, 3.9, 18.617], [-1.297, 1.3, 18.618], [-6.496, 6.498, 18.619], [-1.299, 9.094, 18.618], [1.299, 6.497, 18.619], [3.9, 3.898, 18.617], [-3.898, 6.496, 18.618], [-1.299, 3.898, 18.618], [1.299, 1.297, 18.617], [1.3, 11.694, 18.617], [3.899, 9.095, 18.617], [6.498, 6.496, 18.62], [0.0, 10.396, 16.467], [2.599, 7.797, 16.467], [5.198, 5.198, 16.467], [-2.599, 7.797, 16.467], [0.0, 5.198, 16.467], [2.599, 2.599, 16.467], [-5.198, 5.198, 16.467], [-2.599, 2.599, 16.467], [0.0, 0.0, 16.467], [0.0, 7.797, 15.472], [2.599, 5.198, 15.472], [-2.599, 10.396, 15.472], [-2.599, 5.198, 15.472], [0.0, 2.599, 15.472], [-5.198, 7.797, 15.472], [2.599, 10.396, 15.472], [5.198, 7.797, 15.472], [0.0, 12.995, 15.472], [0.0, 10.396, 13.393], [2.599, 7.797, 13.393], [5.198, 5.198, 13.393], [-2.599, 7.797, 13.393], [0.0, 5.198, 13.393], [2.599, 2.599, 13.393], [-5.198, 5.198, 13.393], [-2.599, 2.599, 13.393], [0.0, 0.0, 13.393], [0.0, 7.797, 12.399], [2.599, 5.198, 12.399], [-2.599, 10.396, 12.399], [-2.599, 5.198, 12.399], [0.0, 2.599, 12.399], [-5.198, 7.797, 12.399], [2.599, 10.396, 12.399], [5.198, 7.797, 12.399], [0.0, 12.995, 12.399], [1.3, 9.096, 10.245], [3.898, 6.497, 10.245], [-1.3, 11.695, 10.245], [-1.3, 6.497, 10.245], [1.3, 3.898, 10.245], [-3.898, 9.096, 10.245], [-3.898, 3.898, 10.245], [-1.3, 1.3, 10.245], [-6.497, 6.497, 10.245], [-1.3, 9.096, 10.245], [1.3, 6.497, 10.245], [3.898, 3.898, 10.245], [-3.898, 6.497, 10.245], [-1.3, 3.898, 10.245], [1.3, 1.3, 10.245], [1.3, 11.695, 10.245], [3.898, 9.096, 10.245], [6.497, 6.497, 10.245], [0.0, 10.396, 8.102], [2.599, 7.797, 8.102], [5.198, 5.198, 8.102], [-2.599, 7.797, 8.102], [0.0, 5.198, 8.102], [2.599, 2.599, 8.102], [-5.198, 5.198, 8.102], [-2.599, 2.599, 8.102], [0.0, 0.0, 8.102], [0.0, 7.797, 7.0], [2.599, 5.198, 7.0], [-2.599, 10.396, 7.0], [-2.599, 5.198, 7.0], [0.0, 2.599, 7.0], [-5.198, 7.797, 7.0], [2.599, 10.396, 7.0], [5.198, 7.797, 7.0], [0.0, 12.995, 7.0]]}, "structure_after_dft": {"cell_A": [[7.797, 7.797, 0.0], [-7.797, 7.797, 0.0], [0.0, 0.0, 38.009]], "symbols": ["Bi", "Br", "Bi", "O", "O", "Br", "Bi", "Br", "Bi", "O", "O", "Br", "Bi", "Br", "Bi", "O", "O", "Br", "Bi", "Br", "Bi", "O", "O", "Br", "Bi", "Br", "Bi", "O", "O", "Br", "Bi", "Br", "Bi", "O", "O", "Br", "Bi", "Br", "Bi", "O", "O", "Br", "Bi", "Br", "Bi", "O", "O", "Br", "Se", "Se", "Se", "Se", "Se", "Se", "Se", "Se", "Se", "Zr", "Zr", "Zr", "Zr", "Zr", "Zr", "Zr", "Zr", "Zr", "Si", "Si", "Si", "Si", "Si", "Si", "Si", "Si", "Si", "Si", "Si", "Si", "Si", "Si", "Si", "Si", "Si", "Si", "Zr", "Zr", "Zr", "Zr", "Zr", "Zr", "Zr", "Zr", "Zr", "Se", "Se", "Se", "Se", "Se", "Se", "Se", "Se", "Se", "Se", "Se", "Se", "Se", "Se", "Se", "Se", "Se", "Se", "Zr", "Zr", "Zr", "Zr", "Zr", "Zr", "Zr", "Zr", "Zr", "Si", "Si", "Si", "Si", "Si", "Si", "Si", "Si", "Si", "Si", "Si", "Si", "Si", "Si", "Si", "Si", "Si", "Si", "Zr", "Zr", "Zr", "Zr", "Zr", "Zr", "Zr", "Zr", "Zr", "Se", "Se", "Se", "Se", "Se", "Se", "Se", "Se", "Se"], "positions_A": [[2.447, 10.285, 29.327], [4.392, 12.23, 30.923], [4.398, 12.236, 26.829], [2.447, 12.233, 28.071], [4.396, 10.284, 28.072], [2.454, 10.289, 25.192], [2.447, 14.184, 29.335], [4.403, 16.129, 30.928], [4.395, 16.133, 26.833], [2.449, 16.131, 28.097], [4.397, 14.179, 28.083], [2.445, 14.221, 25.254], [6.346, 6.386, 29.335], [8.291, 8.331, 30.929], [8.296, 8.336, 26.834], [6.34, 8.335, 28.085], [8.295, 6.38, 28.085], [6.352, 6.394, 25.247], [6.346, 10.285, 29.336], [8.292, 12.24, 30.928], [8.296, 12.233, 26.834], [6.341, 12.234, 28.084], [8.294, 10.286, 28.098], [6.384, 10.283, 25.257], [6.346, 14.183, 29.334], [8.299, 16.137, 30.921], [8.294, 16.131, 26.827], [6.351, 16.132, 28.08], [8.295, 14.189, 28.081], [6.342, 14.177, 25.244], [6.346, 18.082, 29.333], [8.298, 20.025, 30.922], [8.294, 20.033, 26.828], [6.35, 20.031, 28.08], [8.296, 18.081, 28.068], [6.309, 18.082, 25.236], [10.244, 10.285, 29.341], [12.198, 12.238, 30.927], [12.193, 12.233, 26.833], [10.245, 12.235, 28.093], [12.195, 10.286, 28.092], [10.237, 10.279, 25.305], [10.244, 14.183, 29.334], [12.188, 16.135, 30.922], [12.196, 16.131, 26.828], [10.243, 16.133, 28.068], [12.194, 14.187, 28.081], [10.244, 14.146, 25.239], [0.008, 10.397, 21.82], [2.601, 7.805, 21.819], [5.19, 5.19, 21.834], [-2.606, 7.803, 21.839], [0.006, 5.191, 21.841], [2.602, 2.601, 21.783], [-5.196, 5.187, 21.812], [-2.61, 2.6, 21.811], [0.005, 0.005, 21.846], [0.0, 7.798, 20.739], [2.599, 5.199, 20.732], [-2.598, 10.396, 20.731], [-2.6, 5.198, 20.736], [-0.001, 2.599, 20.732], [-5.198, 7.796, 20.732], [2.598, 10.396, 20.728], [5.197, 7.797, 20.737], [0.0, 12.994, 20.738], [1.298, 9.095, 18.606], [3.899, 6.498, 18.607], [-1.299, 11.696, 18.607], [-1.299, 6.498, 18.61], [1.299, 3.899, 18.605], [-3.898, 9.096, 18.605], [-3.898, 3.9, 18.605], [-1.3, 1.298, 18.608], [-6.499, 6.497, 18.608], [-1.298, 9.095, 18.608], [1.298, 6.498, 18.608], [3.899, 3.899, 18.605], [-3.898, 6.497, 18.607], [-1.3, 3.899, 18.607], [1.299, 1.299, 18.606], [1.298, 11.696, 18.605], [3.9, 9.095, 18.605], [6.498, 6.497, 18.61], [0.0, 10.396, 16.458], [2.599, 7.797, 16.458], [5.198, 5.198, 16.458], [-2.599, 7.797, 16.458], [0.0, 5.198, 16.458], [2.599, 2.599, 16.458], [-5.198, 5.198, 16.458], [-2.599, 2.599, 16.458], [0.0, 0.0, 16.458], [0.0, 7.797, 15.474], [2.599, 5.198, 15.474], [-2.599, 10.396, 15.474], [-2.599, 5.198, 15.474], [0.0, 2.599, 15.474], [-5.198, 7.797, 15.474], [2.599, 10.396, 15.474], [5.198, 7.797, 15.474], [0.0, 12.995, 15.474], [0.0, 10.396, 13.432], [2.599, 7.797, 13.432], [5.198, 5.198, 13.432], [-2.599, 7.797, 13.432], [0.0, 5.198, 13.432], [2.599, 2.599, 13.432], [-5.198, 5.198, 13.432], [-2.599, 2.599, 13.432], [0.0, 0.0, 13.432], [0.0, 7.797, 12.447], [2.599, 5.198, 12.447], [-2.599, 10.396, 12.447], [-2.599, 5.198, 12.447], [0.0, 2.599, 12.447], [-5.198, 7.797, 12.447], [2.599, 10.396, 12.447], [5.198, 7.797, 12.447], [0.0, 12.995, 12.447], [1.3, 9.096, 10.298], [3.898, 6.497, 10.298], [-1.3, 11.695, 10.298], [-1.3, 6.497, 10.298], [1.3, 3.898, 10.298], [-3.898, 9.096, 10.298], [-3.898, 3.898, 10.298], [-1.3, 1.3, 10.298], [-6.497, 6.497, 10.298], [-1.3, 9.096, 10.298], [1.3, 6.497, 10.298], [3.898, 3.898, 10.298], [-3.898, 6.497, 10.298], [-1.3, 3.898, 10.298], [1.3, 1.3, 10.298], [1.3, 11.695, 10.298], [3.898, 9.096, 10.298], [6.497, 6.497, 10.298], [0.0, 10.396, 8.17], [2.599, 7.797, 8.17], [5.198, 5.198, 8.17], [-2.599, 7.797, 8.17], [0.0, 5.198, 8.17], [2.599, 2.599, 8.17], [-5.198, 5.198, 8.17], [-2.599, 2.599, 8.17], [0.0, 0.0, 8.17], [0.0, 7.797, 7.077], [2.599, 5.198, 7.077], [-2.599, 10.396, 7.077], [-2.599, 5.198, 7.077], [0.0, 2.599, 7.077], [-5.198, 7.797, 7.077], [2.599, 10.396, 7.077], [5.198, 7.797, 7.077], [0.0, 12.995, 7.077]]}}], "run_times": ["starting structure from the learned potential PET-MAD, 2 runs (84 to 156 atoms): 30 to 72 s each on 16 vCPUs (AMD EPYC, Intel Xeon).", "r²SCAN+rVV10 relaxation in our DFT code (84 atoms): 2,079 s on 16 vCPUs (Intel Xeon).", "r²SCAN+rVV10 single point in our DFT code, 2 runs (84 to 156 atoms): 293 to 332 s each on 60 vCPUs (AMD EPYC).", "r²SCAN+rVV10 single points on the whole and its two parts in our DFT code (84 atoms): 227 s on 16 vCPUs (AMD EPYC).", "r²SCAN+rVV10 relaxation in our DFT code (156 atoms): 686 s on 60 vCPUs (AMD EPYC).", "r²SCAN+rVV10 single points on the whole and its two parts in our DFT code (156 atoms): 229 s on 60 vCPUs (AMD EPYC).", "HSE06 run on the free sheet of BiOBr for its spin–orbit shifts, without the coupling, started from r²SCAN, in our DFT code (6 atoms): 557 s on 16 vCPUs (Intel Xeon).", "HSE06 run on the free sheet of BiOBr for its spin–orbit shifts, with the coupling, started from r²SCAN, in our DFT code (6 atoms): 3,389 s on 16 vCPUs (Intel Xeon)."]}